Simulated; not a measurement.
{"formula": "TiCoGe", "space_group": "P-62m", "property": "magnetic moments under pressure", "method": {"name": "r²SCAN, from cells of slightly less and more volume with the shape and atoms relaxed, at 0 K", "program": "dft", "known_error": "In our tests of r²SCAN on three strongly magnetic metals, the net moment's fall with pressure was within 12% of the measured one in two of them, but three times too small in YFe₂, and in 29 crystals whose d ln m/d ln V was 1 or more, another meta-GGA found no magnetic order in half, and typically differed by a factor of two in the rest."}, "notes": ["The remaining notes are on the crystal's structure and ground state.", "A crystal with this formula and space group has been made, but this one began from another, predicted structure, and needn't have the same arrangement of atoms.", "r²SCAN puts the magnetic metals Cr, Fe and Co too low in energy beside many of their compounds, so one that has been made can seem unstable, most of all where that element is among its competing phases.", "r²SCAN can give a metal moments that are too large, or that the real one lacks, and can choose the wrong order."], "values": {"log_moment_slope_with_log_volume": 2.06, "hydrostatic_bulk_modulus_GPa": 166}, "structure": {"cell": {"a": 6.656, "c": 3.164}, "sites": [["Ti", "3f", 0.3844, 0, 0], ["Co", "1a", 0, 0, 0], ["Co", "2d", "1/3", "2/3", 0.5], ["Ge", "3g", 0.7252, 0, 0.5]], "relaxed_in": "r²SCAN", "starting_structure": "a calculated one from the Open Quantum Materials Database"}, "ground_state": {"method": "r²SCAN", "program": "dft", "energy_above_hull_meV_per_atom": 61, "magnetic_order": "antiferromagnetic"}, "notes_on_the_results": {"notes": ["With 2% less and more volume (steps of 0.02 in ln V), and the shape and atoms relaxed, in the same magnetic order, the pressure changes by +3.47 and −3.18 GPa, which is a bulk modulus of 166 GPa. Each 1% of volume changes a by 0.20% and c by 0.59%.", "The integral of the spin density's size, which is 0.30 μB per atom, changes by −4.15% when squeezed and by +4.08% when stretched, so d ln m/d ln V is 2.06.", "The remaining notes are on the crystal's structure and ground state.", "The crystal lies 61 meV per atom above another structure of this formula, one built by analogy with a form of TiMnGe, in space group Ima2."]}, "run_times": {"this_property": ["r²SCAN relaxation in a fixed cell, 5 runs (9 atoms, 1,024 k-points, spin-polarised): from 25 s (1 step) to 47 s (3 steps) on 16 vCPUs (Intel Xeon), summing to 3.1 min."]}}